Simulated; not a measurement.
{"series": "Wet etching by HBr, with 3 further water molecules: GeH₂(OH) bound to a chalcogen", "what_changes": "the group that leaves", "about": "These values are gathered from the members' own records, and the series may have further members that aren't given here. A pair of members is compared in the methods that have both. The methods disagree on it if two put it in opposite orders, each by more than any stated margin, and it's otherwise too close to tell if one is within that margin. Signs are counted likewise. A percentage is null where the mean size is within the margin. Agreement between methods doesn't show that they're right.", "quantities": [{"quantity": "the free-energy barrier at 25 °C, in kJ/mol, as the largest rise from the separate reactants, their complex or an intermediate", "methods_and_checks": ["Each cluster is a free molecule, whose name gives the bond that breaks after a dash, or as atoms 1 and 2 of its SMILES, and one step's rate isn't a film's etch rate. The functionals' values are def2-TZVPD single points by PySCF 2.15.1, in SMD water unless another continuum is named, on B3LYP-D4's structures, which a learned potential proposed, and with B3LYP-D4's vibrations. Any CCSD(T) is Psi4 1.11's DLPNO, with MP2's correction to the basis limit and ωB97M-V's solvation. The separate reactants are the cluster alone, and the etchant with its waters, each at 1 mol/L but for water, which is pure. Every method's barrier is along the path whose top is the lowest found by ωB97M-V, though it may start from a minimum beside that path, and every method's highest free energy is on that same path, which needn't be the lowest by the other methods. These calculations missed their check against measurements. ωB97M-V's barriers are 13 kJ/mol (17%) off on average for molecules in water, and order 49 of 53 clearly different pairs rightly, but its differences are about as far off as the measured ones are large. Against films' etch rates it's 27 kJ/mol (30%) off for Si, Ge and their compounds, and 44 (54%) too low for metals' oxides. It orders only 24 of 35 clear pairs of films rightly, and wrongly makes nitride faster than silica in dilute HF, and Ge slower than Si in H₂O₂.", "The etchant's parts start together, and the cost of bringing them together from a dilute bath is left out."], "members": [{"member": "GeH₂(OH)–SGeH₃", "note": "Direct. Its zero leaves out the coming together of Br⁻ and H₃O⁺ from a dilute bath, whose free energy is +25 kJ/mol by ωB97M-V at 1 mol/L, from three waters round each.", "ωB97M-V": 73.6, "PBE0-D3(BJ)": 66.6, "r²SCAN-D4": 66.5, "LC-ωPBE-D3(BJ)": 72.4, "ωB97M-V in C-PCM": 75.6}, {"member": "GeH₂(OH)–SeGeH₃", "note": "Direct. Its zero leaves out the coming together of Br⁻ and H₃O⁺ from a dilute bath, whose free energy is +25 kJ/mol by ωB97M-V at 1 mol/L, from three waters round each. Its record lists a doubt.", "ωB97M-V": 67.2, "PBE0-D3(BJ)": 63.8, "r²SCAN-D4": 66.8, "LC-ωPBE-D3(BJ)": 66.7, "ωB97M-V in C-PCM": 77.9}, {"member": "GeH₂(OH)–TeGeH₃", "note": "Direct. Its zero leaves out the coming together of Br⁻ and H₃O⁺ from a dilute bath, whose free energy is +25 kJ/mol by ωB97M-V at 1 mol/L, from three waters round each. Its record lists a doubt.", "ωB97M-V": 62.2, "PBE0-D3(BJ)": 58.2, "r²SCAN-D4": 63.3, "LC-ωPBE-D3(BJ)": 62.2, "ωB97M-V in C-PCM": 70.7}], "agreement": {"margin": 4.0, "all methods": {"on_each_member's_sign": {"agree": 3, "disagree": 0}, "on_each_pair's_order": {"agree": 0, "disagree": 0, "too_close_to_tell": 3}}, "PBE0-D3(BJ) against ωB97M-V": {"on_each_member's_sign": {"agree": 3, "disagree": 0}, "on_each_pair's_order": {"agree": 2, "disagree": 0, "too_close_to_tell": 1}, "mean_difference": -4.8, "mean_absolute_difference_as_percent_of_the_mean_size": 7.1, "mean_absolute_difference_in_changes_between_members_as_percent_of_their_mean_size": 31.6}, "r²SCAN-D4 against ωB97M-V": {"on_each_member's_sign": {"agree": 3, "disagree": 0}, "on_each_pair's_order": {"agree": 0, "disagree": 0, "too_close_to_tell": 3}, "mean_difference": -2.13, "mean_absolute_difference_as_percent_of_the_mean_size": 4.2, "mean_absolute_difference_in_changes_between_members_as_percent_of_their_mean_size": 71.9}, "LC-ωPBE-D3(BJ) against ωB97M-V": {"on_each_member's_sign": {"agree": 3, "disagree": 0}, "on_each_pair's_order": {"agree": 3, "disagree": 0}, "mean_difference": -0.567, "mean_absolute_difference_as_percent_of_the_mean_size": 0.8, "mean_absolute_difference_in_changes_between_members_as_percent_of_their_mean_size": 10.5}, "ωB97M-V in C-PCM against ωB97M-V": {"on_each_member's_sign": {"agree": 3, "disagree": 0}, "on_each_pair's_order": {"agree": 2, "disagree": 0, "too_close_to_tell": 1}, "mean_difference": 7.07, "mean_absolute_difference_as_percent_of_the_mean_size": 10.4, "mean_absolute_difference_in_changes_between_members_as_percent_of_their_mean_size": 76.3}}}, {"quantity": "the path's highest free energy above the separate reactants at 25 °C, in kJ/mol", "methods_and_checks": ["Each cluster is a free molecule, whose name gives the bond that breaks after a dash, or as atoms 1 and 2 of its SMILES, and one step's rate isn't a film's etch rate. The functionals' values are def2-TZVPD single points by PySCF 2.15.1, in SMD water unless another continuum is named, on B3LYP-D4's structures, which a learned potential proposed, and with B3LYP-D4's vibrations. Any CCSD(T) is Psi4 1.11's DLPNO, with MP2's correction to the basis limit and ωB97M-V's solvation. The separate reactants are the cluster alone, and the etchant with its waters, each at 1 mol/L but for water, which is pure. Every method's barrier is along the path whose top is the lowest found by ωB97M-V, though it may start from a minimum beside that path, and every method's highest free energy is on that same path, which needn't be the lowest by the other methods. These calculations missed their check against measurements. ωB97M-V's barriers are 13 kJ/mol (17%) off on average for molecules in water, and order 49 of 53 clearly different pairs rightly, but its differences are about as far off as the measured ones are large. Against films' etch rates it's 27 kJ/mol (30%) off for Si, Ge and their compounds, and 44 (54%) too low for metals' oxides. It orders only 24 of 35 clear pairs of films rightly, and wrongly makes nitride faster than silica in dilute HF, and Ge slower than Si in H₂O₂.", "The etchant's parts start together, and the cost of bringing them together from a dilute bath is left out."], "members": [{"member": "GeH₂(OH)–SGeH₃", "ωB97M-V": 73.6, "PBE0-D3(BJ)": 66.6, "r²SCAN-D4": 66.5, "LC-ωPBE-D3(BJ)": 72.4, "ωB97M-V in C-PCM": 75.6}, {"member": "GeH₂(OH)–SeGeH₃", "ωB97M-V": 67.2, "PBE0-D3(BJ)": 63.8, "r²SCAN-D4": 66.8, "LC-ωPBE-D3(BJ)": 66.7, "ωB97M-V in C-PCM": 77.9}, {"member": "GeH₂(OH)–TeGeH₃", "ωB97M-V": 62.2, "PBE0-D3(BJ)": 58.2, "r²SCAN-D4": 63.3, "LC-ωPBE-D3(BJ)": 62.2, "ωB97M-V in C-PCM": 70.7}], "agreement": {"margin": 4.0, "all methods": {"on_each_member's_sign": {"agree": 3, "disagree": 0}, "on_each_pair's_order": {"agree": 0, "disagree": 0, "too_close_to_tell": 3}}, "PBE0-D3(BJ) against ωB97M-V": {"on_each_member's_sign": {"agree": 3, "disagree": 0}, "on_each_pair's_order": {"agree": 2, "disagree": 0, "too_close_to_tell": 1}, "mean_difference": -4.8, "mean_absolute_difference_as_percent_of_the_mean_size": 7.1, "mean_absolute_difference_in_changes_between_members_as_percent_of_their_mean_size": 31.6}, "r²SCAN-D4 against ωB97M-V": {"on_each_member's_sign": {"agree": 3, "disagree": 0}, "on_each_pair's_order": {"agree": 0, "disagree": 0, "too_close_to_tell": 3}, "mean_difference": -2.13, "mean_absolute_difference_as_percent_of_the_mean_size": 4.2, "mean_absolute_difference_in_changes_between_members_as_percent_of_their_mean_size": 71.9}, "LC-ωPBE-D3(BJ) against ωB97M-V": {"on_each_member's_sign": {"agree": 3, "disagree": 0}, "on_each_pair's_order": {"agree": 3, "disagree": 0}, "mean_difference": -0.567, "mean_absolute_difference_as_percent_of_the_mean_size": 0.8, "mean_absolute_difference_in_changes_between_members_as_percent_of_their_mean_size": 10.5}, "ωB97M-V in C-PCM against ωB97M-V": {"on_each_member's_sign": {"agree": 3, "disagree": 0}, "on_each_pair's_order": {"agree": 2, "disagree": 0, "too_close_to_tell": 1}, "mean_difference": 7.07, "mean_absolute_difference_as_percent_of_the_mean_size": 10.4, "mean_absolute_difference_in_changes_between_members_as_percent_of_their_mean_size": 76.3}}}, {"quantity": "the free energy of the whole reaction with the neutral reagent, between separate molecules with no explicit water at 25 °C, in kJ/mol", "methods_and_checks": ["Each cluster is a free molecule, whose name gives the bond that breaks after a dash, or as atoms 1 and 2 of its SMILES, and one step's rate isn't a film's etch rate. The functionals' values are def2-TZVPD single points by PySCF 2.15.1, in SMD water unless another continuum is named, on B3LYP-D4's structures, which a learned potential proposed, and with B3LYP-D4's vibrations. Any CCSD(T) is Psi4 1.11's DLPNO, with MP2's correction to the basis limit and ωB97M-V's solvation. The separate reactants are the cluster alone, and the etchant with its waters, each at 1 mol/L but for water, which is pure.", "Against eight measured equilibria, ωB97M-V's net reactions are 28 kJ/mol (109%) too favourable for the four in which HF replaces a borate's OH, and 6 (47%) off on average for the rest."], "members": [{"member": "GeH₂(OH)–SGeH₃", "ωB97M-V": -38.9, "PBE0-D3(BJ)": -36.8, "r²SCAN-D4": -37.7, "LC-ωPBE-D3(BJ)": -34.7, "CCSD(T)": -36.3, "ωB97M-V in C-PCM": -35.1}, {"member": "GeH₂(OH)–SeGeH₃", "ωB97M-V": -30.9, "PBE0-D3(BJ)": -27.8, "r²SCAN-D4": -29.7, "LC-ωPBE-D3(BJ)": -27.1, "CCSD(T)": -27.3, "ωB97M-V in C-PCM": -25.5}, {"member": "GeH₂(OH)–TeGeH₃", "ωB97M-V": -29.4, "PBE0-D3(BJ)": -23.8, "r²SCAN-D4": -26.8, "LC-ωPBE-D3(BJ)": -24.8, "CCSD(T)": -24.4, "ωB97M-V in C-PCM": -24.2}], "agreement": {"margin": 4.0, "all methods": {"on_each_member's_sign": {"agree": 3, "disagree": 0}, "on_each_pair's_order": {"agree": 2, "disagree": 0, "too_close_to_tell": 1}}, "PBE0-D3(BJ) against ωB97M-V": {"on_each_member's_sign": {"agree": 3, "disagree": 0}, "on_each_pair's_order": {"agree": 2, "disagree": 0, "too_close_to_tell": 1}, "mean_difference": 3.6, "mean_absolute_difference_as_percent_of_the_mean_size": 10.9, "mean_absolute_difference_in_changes_between_members_as_percent_of_their_mean_size": 36.8}, "r²SCAN-D4 against ωB97M-V": {"on_each_member's_sign": {"agree": 3, "disagree": 0}, "on_each_pair's_order": {"agree": 2, "disagree": 0, "too_close_to_tell": 1}, "mean_difference": 1.67, "mean_absolute_difference_as_percent_of_the_mean_size": 5.0, "mean_absolute_difference_in_changes_between_members_as_percent_of_their_mean_size": 14.7}, "LC-ωPBE-D3(BJ) against ωB97M-V": {"on_each_member's_sign": {"agree": 3, "disagree": 0}, "on_each_pair's_order": {"agree": 2, "disagree": 0, "too_close_to_tell": 1}, "mean_difference": 4.2, "mean_absolute_difference_as_percent_of_the_mean_size": 12.7, "mean_absolute_difference_in_changes_between_members_as_percent_of_their_mean_size": 8.4}, "CCSD(T) against ωB97M-V": {"on_each_member's_sign": {"agree": 3, "disagree": 0}, "on_each_pair's_order": {"agree": 2, "disagree": 0, "too_close_to_tell": 1}, "mean_difference": 3.73, "mean_absolute_difference_as_percent_of_the_mean_size": 11.3, "mean_absolute_difference_in_changes_between_members_as_percent_of_their_mean_size": 25.3}, "ωB97M-V in C-PCM against ωB97M-V": {"on_each_member's_sign": {"agree": 3, "disagree": 0}, "on_each_pair's_order": {"agree": 2, "disagree": 0, "too_close_to_tell": 1}, "mean_difference": 4.8, "mean_absolute_difference_as_percent_of_the_mean_size": 14.5, "mean_absolute_difference_in_changes_between_members_as_percent_of_their_mean_size": 16.8}}}]}